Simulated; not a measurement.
{"formula": "Sr3Ag2Fe2O5S2", "space_group": "I4/mmm", "property": "relaxed structure and formation energy", "method": {"name": "r²SCAN", "program": "dft", "known_error": "On oxides and halides in our tests, it missed measured formation enthalpies by 0.07 eV per atom and volumes by 1% on average. Its competing phases and elements may have used any of our builds. Put on one zero, their energies agreed within 0.13 meV per atom in nine of ten, but about one magnetic run in fifty ended in another state."}, "notes": ["A learned potential took the relaxation's first steps, and DFT finished it. No distortion of lower symmetry was looked for, except any that an order of spins or orbitals brings, so the crystal may be unstable against one.", "The hull is built from a list of measured and predicted phases of these elements, in the same method. Most of those were relaxed by a learned potential and then loosely by DFT, which in a few left the potential's cell as it was.", "In our tests the cohesive energies of 22 transition metals missed by 0.4 eV per atom on average, and a compound carries its elements' errors in proportion.", "A label such as Sr1 counts that element's sites, in the structure's order.", "Our list of phases has no other structure of this formula, so none was compared.", "The relaxed crystal is itself among the listed phases, one from the Materials Project.", "Its gap is called direct or indirect in the zone of the magnetic cell, which is twice as large as the crystal's primitive cell and folds its bands.", "r²SCAN can choose the wrong magnetic order, or give one to a crystal that really has none."], "caution": "Some of these results are doubtful; see the notes after them.", "structure": {"cell": {"a": 3.954, "c": 27.646}, "sites": [["Ag", "4d", 0, 0.5, 0.25], ["Sr", "2a", 0, 0, 0], ["Sr", "4e", 0, 0, 0.1339], ["Fe", "4e", 0, 0, 0.4325], ["O", "2b", 0, 0, 0.5], ["O", "8g", 0, 0.5, 0.0766], ["S", "4e", 0, 0, 0.3157]], "relaxed_in": "r²SCAN", "before_relaxation": {"source": "a calculated one from the Alexandria database", "space_group": "I4/mmm", "cell": {"a": 4.021, "c": 27.702}, "sites": [["Ag", "4d", 0, 0.5, 0.25], ["Sr", "2a", 0, 0, 0], ["Sr", "4e", 0, 0, 0.1353], ["Fe", "4e", 0, 0, 0.4307], ["O", "2b", 0, 0, 0.5], ["O", "8g", 0, 0.5, 0.0786], ["S", "4e", 0, 0, 0.3151]]}}, "values": {"formation_energy_eV_per_atom": -1.931, "energy_above_hull_meV_per_atom": 27, "cohesive_energy_eV_per_atom": 4.83, "band_gap_eV": 1.8, "gap_is_direct": false, "least_direct_gap_eV": 1.83, "density_g_per_cm3": 5.64, "volume_Å3_per_atom": 15.44, "magnetic_order": "antiferromagnetic", "kind_of_order_is_decided_in_this_method": true, "net_moment_μB_per_formula_unit": 0.0, "dimensions_of_bonding": 3, "is_polar": false, "nearest_neighbours_Å": {"Fe–O": 1.87, "Sr–O": 2.53, "Ag–S": 2.69}, "neighbours": {"Ag": "4 S at 2.69 Å and 4 Ag at 2.80 Å [AgS₄ tetrahedron, angles 95 to 117°]", "Sr1": "12 O (4 at 2.80 and 8 at 2.90 Å) [SrO₁₂ cuboctahedron]", "Sr2": "4 O at 2.53 Å and 4 S at 3.12 Å", "Fe": "5 O (1 at 1.87 and 4 at 1.99 Å) and 1 S at 3.23 Å [FeO₅ square pyramid]", "O1": "2 Fe at 1.87 Å (180° apart) and 4 Sr at 2.80 Å", "O2": "2 Fe at 1.99 Å (166° apart) and 4 Sr (2 at 2.53 and 2 at 2.90 Å)", "S": "4 Ag at 2.69 Å, 4 Sr at 3.12 Å and 1 Fe at 3.23 Å"}, "shortest_distances_of_other_pairs_Å": {"Sr–Fe": 3.34, "Sr–Sr": 3.7, "Fe–Fe": 3.73, "Ag–Sr": 3.77}, "lowest_mixture_of_other_formulas": [{"formula": "SrFe2O4", "space_group": "Cmc2_1", "share_of_atoms": 0.5, "formation_energy_eV_per_atom": -2.164, "structure_is_by_analogy": true}, {"formula": "SrS", "space_group": "Fm-3m", "share_of_atoms": 0.25, "formation_energy_eV_per_atom": -2.464, "structure_is_from": "the Materials Project"}, {"formula": "Ag", "share_of_atoms": 0.143}, {"formula": "SrSO4", "space_group": "Pnma", "share_of_atoms": 0.107, "formation_energy_eV_per_atom": -2.422, "structure_is_from": "the Materials Project"}], "energy_above_that_mixture_meV_per_atom": 27}, "notes_on_the_results": {"notes": ["Through its 4 S, Ag shares edges with 4 Ag and 4 Sr, and corners with 4 Ag (Ag–S–Ag 95°), 8 Sr and 4 Fe. Through its 12 O, Sr1 shares faces with 6 Sr and 8 Fe, and corners with 12 Sr. Through its 4 O and 4 S, Sr2 shares faces with 5 Sr and 4 Fe, edges with 4 Ag, and corners with 8 Ag and 8 Sr. Through its 5 O and 1 S, Fe shares faces with 8 Sr, and corners with 4 Ag and 5 Fe (Fe–O–Fe 166 to 180°).", "The formation energy is relative to fcc Ag, fcc Sr (ferromagnetic in r²SCAN, unlike the real metal; the moments lower that metal by about 8 meV per Sr atom), ferromagnetic bcc Fe, O₂ molecules and orthorhombic S₈.", "Without a U, the gap in r²SCAN of a compound with moments on an open d shell can be several times too narrow."]}, "run_times": {"relaxation_and_ground_state": ["The learned potential PET-OMat, first guess at the structure, which DFT may not use (14 atoms): 9 s on 4 vCPUs (AMD EPYC).", "r²SCAN single point, 2 runs (14 atoms, spin-polarised): 28 s (49 k-points) and 52 s (200 k-points, light settings) on 4 vCPUs (AMD EPYC).", "r²SCAN single point, 2 runs (spin-polarised): 24 s (14 atoms, 400 k-points) and 47 s (28 atoms, 100 k-points, light settings) on 16 vCPUs (AMD EPYC).", "r²SCAN relaxation (14 atoms, 200 k-points, spin-polarised, 7 steps): 86 s on 16 vCPUs (AMD EPYC).", "r²SCAN single point, 2 runs (14 atoms, 200 k-points, light settings): 14 s and 36 s (spin-polarised) on 4 vCPUs (AMD EPYC).", "r²SCAN single point, 6 runs (28 atoms, 100 k-points, spin-polarised): from 12 s (light settings) to 29 s on 16 vCPUs (AMD EPYC), summing to 2.2 min.", "r²SCAN relaxation (28 atoms, 20 k-points, spin-polarised, 6 steps): 26 s on 16 vCPUs (AMD EPYC).", "r²SCAN single point with band energies, 3 runs (28 atoms, 100 k-points, spin-polarised): from 33 s (bands at 7 k-points) to 58 s (bands at 54 k-points) on 16 vCPUs (AMD EPYC), summing to 2.3 min.", "Together these used 2.2 vCPU-hours."]}}